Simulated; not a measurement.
{"formula": "PbCu2(SeO3)3", "space_group": "P-1", "property": "Bader charges", "method": {"name": "r²SCAN+U (U = 3 eV on Cu), with Bader's analysis of the density", "program": "our DFT code", "known_error": "In our tests on over 100 crystals, our DFT code's and VASP's mean charges of an element differed by 0.01 e in the median, and by about 0.3 e at most, in perchlorates, where our DFT code's match a calculation with all the electrons."}, "notes": ["Sites are numbered by element in the order of the structure's list, and are given only where an element's atoms differ by 0.05 e or more.", "A Bader charge is not an oxidation state: in a salt it's usually smaller, and in an alloy it also counts how the atoms share the space.", "Our own script averages the atoms' charges, and gives any maximum of the density on a bond between two like atoms of a non-metal or metalloid to those atoms.", "The values leave out spin–orbit coupling.", "The remaining notes are on the crystal's structure and ground state.", "In our tests on ten oxides and oxychlorides of divalent Cu, the gap in r²SCAN with a U missed measured ones by 0.4 eV on average, and was from 1.0 too narrow to 0.4 too wide.", "r²SCAN+U can choose the wrong magnetic order, or give one to a crystal that really has none.", "Where Cu is beyond divalent, the gap and the moments can be false: r²SCAN with a U gave both to LaCuO₃, whose films are paramagnetic metals (Wang et al., arXiv:2504.07369, 2025)."], "structure": {"cell": {"a": 7.824, "b": 9.196, "c": 12.587, "alpha": 82.4, "beta": 73, "gamma": 89.76}, "sites": [["Pb", "2i", 0.0549, 0.1414, 0.3424], ["Pb", "2i", 0.1232, 0.6562, 0.348], ["Cu", "2i", 0.166, 0.2413, 0.0116], ["Cu", "2i", 0.2261, 0.8331, 0.9621], ["Cu", "2i", 0.3771, 0.8318, 0.6985], ["Cu", "2i", 0.4423, 0.437, 0.7045], ["Se", "2i", 0.084, 0.5498, 0.8291], ["Se", "2i", 0.126, 0.1069, 0.8027], ["Se", "2i", 0.323, 0.3716, 0.4945], ["Se", "2i", 0.3617, 0.9051, 0.4472], ["Se", "2i", 0.4332, 0.8795, 0.1299], ["Se", "2i", 0.4456, 0.3702, 0.1288], ["O", "2i", 0.0143, 0.1644, 0.9292], ["O", "2i", 0.0397, 0.8977, 0.2583], ["O", "2i", 0.0456, 0.6425, 0.941], ["O", "2i", 0.1204, 0.3456, 0.4756], ["O", "2i", 0.1349, 0.9218, 0.838], ["O", "2i", 0.1512, 0.8577, 0.4481], ["O", "2i", 0.1815, 0.6822, 0.7165], ["O", "2i", 0.2474, 0.281, 0.1395], ["O", "2i", 0.2581, 0.3812, 0.6352], ["O", "2i", 0.2644, 0.4534, 0.8462], ["O", "2i", 0.2984, 0.9516, 0.5826], ["O", "2i", 0.3456, 0.1039, 0.9493], ["O", "2i", 0.3451, 0.7531, 0.07], ["O", "2i", 0.3677, 0.5564, 0.4392], ["O", "2i", 0.3811, 0.0743, 0.3683], ["O", "2i", 0.386, 0.4318, 0.2546], ["O", "2i", 0.4291, 0.7775, 0.84], ["O", "2i", 0.4379, 0.7728, 0.2498]], "relaxed_in": "r²SCAN+U (U = 3 eV on Cu)", "starting_structure": "a calculated one from the Materials Project"}, "values": {"mean_charges_e": {"Pb": 1.5, "Cu": 1.26, "Se": 2.06, "O": -1.14}, "charges_of_unlike_sites_e": {"Se1": 2.05, "Se2": 2.09, "Se3": 2.04, "Se4": 2.06, "Se5": 2.06, "Se6": 2.08, "O1": -1.13, "O2": -1.15, "O3": -1.11, "O4": -1.15, "O5": -1.14, "O6": -1.15, "O7": -1.14, "O8": -1.14, "O9": -1.14, "O10": -1.12, "O11": -1.14, "O12": -1.15, "O13": -1.12, "O14": -1.12, "O15": -1.13, "O16": -1.13, "O17": -1.12, "O18": -1.17}, "mean_basin_volumes_Å3": {"Pb": 22.5, "Cu": 10.4, "Se": 15.1, "O": 14.0}}, "ground_state": {"method": "r²SCAN+U", "program": "our DFT code", "energy_above_hull_meV_per_atom": 0, "magnetic_order": "antiferromagnetic"}, "run_times": {"this_property": ["Our DFT code, r²SCAN+U single point with Bader charges (60 atoms, 48 k-points, spin-polarised): 13 min on 16 vCPUs (Intel Xeon)."]}}